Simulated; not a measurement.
{"formula": "NdPtSb", "space_group": "P6_3mc", "property": "relaxed structure and formation energy", "method": {"name": "r²SCAN", "program": "our DFT code", "known_error": "On compounds of trivalent lanthanides with 4f in the core in our tests, it missed measured volumes by 1.5% and five formation enthalpies by 0.1 eV per atom on average. Its competing phases and elements may have used one too. Put on one zero, their energies agreed within 0.13 meV per atom in nine of ten, but about one magnetic run in fifty ended in another state."}, "notes": ["A learned potential took the relaxation's first steps, and DFT finished it. No distortion of lower symmetry was looked for, except any that an order of spins or orbitals brings, so the crystal may be unstable against one.", "The values with spin–orbit coupling rest on a further run, with no atom moved. All the others leave it out. In our tests on six compounds, our DFT code and VASP differed by 0.01 eV per atom on average in the coupling's effect on the formation energy. The coupling's change in the states at the Fermi level is from a coarse mesh of k-points, which in our tests left it up to 0.06 per eV per atom off.", "The hull is built from a list of measured and predicted phases of these elements, in the same method. Most of those were relaxed by a learned potential and then loosely by DFT, which in a few left the potential's cell as it was.", "The states at the Fermi level are averaged over about 0.1 eV.", "The formation energy is relative to double hcp Nd, fcc Pt and rhombohedral Sb.", "A real form can lie above another if it is made at high pressure or temperature. DFT can also misrank two forms, as r²SCAN puts rutile above anatase, and hcp Co above bcc.", "Nd is calculated as trivalent, with its 4f electrons held in the core, so their moment and levels are left out. Its PAW file is pslibrary's, regenerated with an added f projector that was set by agreement with VASP.", "Holding 4f in the core leaves false steps in formation energy from one lanthanide to the next. The energy above the hull mostly cancels these steps. A frozen 4f shell overstates the lanthanides' contraction. In our r²SCAN tests against measured cells, insulators' volumes were typically 2% too large with Pr or Nd and 1 to 2% too small with Dy to Tm, against 0.5% too large with Y, La or Lu.", "Its values with spin–orbit coupling are our DFT code's without it, plus the changes that VASP finds in r²SCAN, since our DFT code can't add it with our PAW files that hold 4f electrons in the core."], "structure": {"cell": {"a": 4.536, "c": 8.215}, "sites": [["Nd", "2a", 0, 0, 0], ["Pt", "2b", "1/3", "2/3", 0.2115], ["Sb", "2b", "1/3", "2/3", 0.7597]], "relaxed_in": "r²SCAN", "before_relaxation": {"source": "a calculated one from the Materials Project", "space_group": "P6_3mc", "cell": {"a": 4.538, "c": 8.205}, "sites": [["Nd", "2a", 0, 0, 0], ["Pt", "2b", "1/3", "2/3", 0.211], ["Sb", "2b", "1/3", "2/3", 0.7594]]}}, "values": {"formation_energy_eV_per_atom": -1.264, "energy_above_hull_meV_per_atom": 38, "band_gap_eV": 0.0, "states_at_fermi_level_per_eV_per_atom": 0.25, "unenhanced_sommerfeld_coefficient_mJ_per_K2_per_mol_of_atoms": 0.58, "density_g_per_cm3": 10.46, "volume_Å3_per_atom": 24.4, "magnetic_order_without_4f_moments": "none", "formation_energy_with_spin_orbit_eV_per_atom": -1.242, "band_gap_with_spin_orbit_eV": 0.0, "states_at_fermi_level_with_spin_orbit_per_eV_per_atom": 0.24, "dimensions_of_bonding": 3, "is_polar": true, "nearest_neighbours_Å": {"Pt–Sb": 2.65, "Nd–Pt": 3.14}, "neighbours": {"Nd": "6 Pt (3 at 3.14 and 3 at 3.53 Å) and 6 Sb (3 at 3.28 and 3 at 3.38 Å)", "Pt": "3 Sb at 2.65 Å and 6 Nd (3 at 3.14 and 3 at 3.53 Å)", "Sb": "3 Pt at 2.65 Å and 6 Nd (3 at 3.28 and 3 at 3.38 Å)"}, "lowest_mixture_of_other_formulas": [{"formula": "Nd3Pt3Sb4", "space_group": "I-43d", "share_of_atoms": 0.667, "formation_energy_eV_per_atom": -1.15, "structure_is_by_analogy": true}, {"formula": "NdPt2", "space_group": "Fd-3m", "share_of_atoms": 0.2, "formation_energy_eV_per_atom": -1.138, "structure_is_from": "the Materials Project"}, {"formula": "NdSb", "space_group": "Fm-3m", "share_of_atoms": 0.133, "formation_energy_eV_per_atom": -1.449, "structure_is_from": "the Materials Project"}], "energy_above_that_mixture_meV_per_atom": -77}, "notes_on_the_results": {"notes": ["The crystal lies 38 meV per atom above another structure of this formula, one built by analogy with a form of GdPtSb, in space group F-43m. That structure has a formation energy of −1.302 eV per atom and 25.4 Å³ per atom, and is listed with 3 atoms in its primitive cell. On its own mesh of k-points, that structure's gap is 0.5 eV in r²SCAN (a full calculation, which looks between those k-points, may find it up to 1 eV narrower, or closed).", "The relaxed crystal is itself among the listed phases, one from the Materials Project, and the Materials Project or the COD lists a sample in its space group.", "No lower state came from starting with parallel spins.", "Its electrons could fill whole bands, but these overlap the next by at least 1.16 eV."]}, "run_times": {"relaxation_and_ground_state": ["Our DFT code, r²SCAN single point, 5 runs (6 atoms): from 8 s (320 k-points, light settings) to 19 s (726 k-points) on 4 vCPUs (AMD EPYC), summing to 64 s.", "Our DFT code, r²SCAN relaxation (6 atoms, 320 k-points, 7 steps): 25 s on 4 vCPUs (AMD EPYC).", "Our DFT code, r²SCAN single point with band energies (6 atoms, 405 k-points, bands at 147 k-points): 23 s on 4 vCPUs (AMD EPYC)."]}}